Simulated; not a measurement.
{"film": "amorphous In–Zn oxide (In:Zn = 1:2)", "defect": "one added H", "method": "Plane-wave PAW DFT in VASP 6.6.1, with the potentials In_d, Ga_d_GW, Zn, O and H, at 450 eV, in a periodic amorphous cell of about 72 metal atoms, made self-consistent at the one k-point (¼, ¼, ¼). Each run begins with a rough one in PBEsol, which in a charged cell gives a BRMIX warning, as it starts from neutral atoms. Every run is a single point at a structure that r²SCAN relaxed in our DFT code, in a cell that a learned potential had quenched. A defect's structure is a minimum from a search about one site. It needn't be the lowest there, nor its charge the stable one. The cell has one defect for about 100 O, and a uniform background cancels any charge. Its O are matched to the perfect film's by the least movement, which also names any vacant site, and a distance from the defect is from the nearest of that site and its H. r²SCAN and LAK are meta-GGAs, and HSE06 is a screened hybrid. A shift is a core electron's binding energy, as XPS sees it, less its element's mean in the perfect cell. An initial-state shift has no hole, and is that of the depth of r²SCAN's 1s level, for the metals too. A shift with the hole comes from the cost in total energy of taking an electron from one atom's O 1s, In 3d, Ga 2p or Zn 2p shell and out of the cell, while the valence electrons relax, without spin, and the atoms and the other core electrons are held. That cost less the 1s level's depth is set against its mean over eight O, or two atoms of that metal, drawn at random from the perfect cell, and the difference is added to the initial-state shift. A defect's cell is aligned with the perfect one on the levels of the half of the atoms that lie furthest from the defect. The atoms described are any hydroxyl's O, the nearest metal to any H on metal and, where electrons are trapped, the nearby metal or pair of metals whose spheres gain most s electrons in r²SCAN. Beside an H, those must also match the metals that hold the electrons in our DFT code. If that leaves no O or no metal, the most changed one is added, which is that within 4 Å whose 1s level the defect moves most, up or down. In, Ga and Zn count as bonded to O within 2.65, 2.35 and 2.5 Å, and to H within 2.45, 2.2 and 2.25, and H to O within 1.3.", "film's_making": "The film is modelled by 7 cubic, periodic and stoichiometric cells of 156 atoms, with no surface and no hydrogen of their own. A learned potential cooled each from a melt, at 10 K/ps from 1,900 to 700 K, at no pressure. 1 more of this film's cells was dropped for beginning to crystallise. r²SCAN relaxed the cells to zero pressure, though a cube keeps a shear stress of about 1 GPa, and aged them: it put a vacancy (neutral, and +2) or a proton at each O, or a hydride beside each metal atom, relaxed, undid that and relaxed again, and kept any form that was over 0.04 eV lower with no O–O or metal–metal bond. A wider search can still find lower ones. A sputtered or ALD film isn't made so, and its structure may differ.", "known_errors": "An initial-state shift can have the wrong sign beside a defect: in our first 450 or so defects, r²SCAN's hole added 0.4 to 1.0 eV at a hydroxyl, and took 0.3 to 1.0 eV from a metal with trapped electrons, 0.2 ± 0.1 from a hydride's metal and 0.1 ± 0.2 from an O beside a vacancy. Beside a charged defect that was alone, with no free carriers, the shifts would be roughly 0.2 eV higher for each positive charge and lower for each negative one, which can be 100% of them, and that isn't added. The few drawn atoms leave the zero of the shifts with a hole unsure by about 0.04 eV, or 8% of a shift of 0.5 eV. In five defects' cells, a cutoff of 600 eV or four k-points moved r²SCAN's shifts by at most 0.01 eV, or 2% of their mean size. Between gases, such shifts were within about 5% of those of PySCF with all electrons, though each metal had only two or three gases. No larger cell was tried, and no second code has repeated a film.", "lab_check": "Against hydroxyls' measured O 1s shifts in eight crystalline hydroxides and oxyhydroxides, r²SCAN's were 14% (0.16 eV) off on average, mostly too small, which passes our bar of 25%. LAK's and HSE06's were 12% off. In amorphous InGaZnO₄, ZnGa₂O₄ and ZnAl₂O₄, seven separations of O 1s from a metal's line, less the same in that metal's own oxide, were 92% (0.23 eV) off in r²SCAN, which misses that bar, though the sources themselves scatter by 0.1 to 0.3 eV. The shifts of metal–metal bonds in GaSe and InSe had the right sign and were 33% too small, but are too few for a test. No shift at a vacancy or a hydride was checked.", "series": "XPS shifts: added H atoms in amorphous In–Zn oxide (In:Zn = 1:2)", "cell": {"name": "cell 4, site 88", "atoms_with_no_defect": "In24 Zn48 O84", "side_Å": 12.48, "film's_density_g/cm³": 6.17}, "charge": "+1", "hydrogen_is": "a hydroxyl", "atoms_within_4_Å_of_the_defect_or_described_below,_by_their_numbers_in_this_cell,_xyz_in_Å": "H 156: 0.00 0.00 0.00; O 132: 0.19 -0.61 0.73; O 76: -0.20 1.10 -1.58; Zn 37: 0.58 -0.81 -2.12; Zn 62: -2.03 1.13 -0.92; O 143: 2.21 -0.06 -1.18; In 10: 2.40 -0.56 0.98; In 6: -1.85 -0.93 1.66; In 18: 1.76 1.99 -0.68; O 123: 0.49 2.64 0.88; O 145: -2.83 -0.49 -0.20; Zn 61: 0.54 -2.85 0.37; O 127: -1.10 -1.73 -2.43; O 128: -1.46 -2.77 0.77; Zn 66: -2.25 -2.20 -0.93; Zn 30: -1.14 2.33 2.02; O 88: -1.46 0.71 2.94; O 90: -2.32 2.54 0.46; O 152: 1.14 -3.00 -1.47; O 135: 3.09 1.49 1.01; O 110: 1.83 -0.03 3.10; Zn 45: -0.78 3.60 -0.46; O 114: 2.28 -2.58 1.42", "atoms": [{"line": "O 1s of atom 132", "is": "a hydroxyl's O", "neighbours_(and_how_many_O_each_metal_has)": "In at 2.22 Å (6 O), In at 2.26 Å (6 O), Zn at 2.29 Å (5 O); H at 0.973 Å", "from_the_defect_Å": 0.97, "in_the_perfect_film": "Zn at 2.03 Å (5 O), In at 2.14 Å (6 O), Zn at 2.15 Å (4 O), In at 2.19 Å (5 O)", "moved_from_there_Å": 0.29, "initial-state_shift_in_r²SCAN_eV": 0.67, "of_which_the_change_from_the_perfect_film_eV": 1.14, "shift_with_the_hole_eV": {"r²SCAN": 1.4, "LAK": 1.57, "HSE06": 1.42}}, {"line": "Zn 2p of atom 61", "is": "the most changed metal within 4 Å", "neighbours": "O at 1.94, 2.02, 2.03, 2.06 and 2.29 Å; nearest metal Zn at 2.97 Å", "from_the_defect_Å": 2.92, "in_the_perfect_film": "O at 1.95, 2.00, 2.03, 2.10 and 2.18 Å; nearest metal Zn at 2.93 Å", "moved_from_there_Å": 0.07, "initial-state_shift_in_r²SCAN_eV": -0.25, "of_which_the_change_from_the_perfect_film_eV": 0.31, "shift_with_the_hole_eV": {"r²SCAN": -0.07, "LAK": -0.04, "HSE06": -0.07}}], "other_atoms_within_4_Å": {"columns": "the atom (and its neighbours), its distance from the defect in Å, its initial-state shift in r²SCAN, and the change in that from the perfect film, in eV", "rows": ["O 76 (In2Zn2) 1.93 0.50 0.23", "Zn 37 (5 O, was 4 O) 2.34 -0.01 0.28", "Zn 62 (4 O) 2.50 0.17 0.13", "O 143 (In2Zn2) 2.51 0.02 0.19", "In 10 (6 O) 2.65 0.00 0.19", "In 6 (6 O, was 5 O) 2.66 -0.20 0.18", "In 18 (5 O) 2.75 0.41 0.15", "O 123 (In2Zn2) 2.83 0.01 0.07", "O 145 (InZn3) 2.88 0.03 0.16", "O 127 (InZn3) 3.18 0.06 0.12", "O 128 (InZn3) 3.23 -0.12 0.39", "Zn 66 (4 O) 3.28 -0.28 0.15", "Zn 30 (4 O) 3.29 0.17 0.04", "O 88 (In2Zn) 3.36 0.09 0.01", "O 90 (InZn3) 3.47 0.24 0.06", "O 152 (In2Zn2, was In2Zn) 3.53 -0.23 0.25", "O 135 (In3Zn) 3.57 0.38 0.13", "O 110 (In2Zn2) 3.60 0.15 0.03", "Zn 45 (5 O) 3.71 0.25 0.05", "O 114 (In2Zn2) 3.72 -0.31 0.21"]}, "initial-state_shifts_in_r²SCAN_of_the_cell's_83_O_other_than_a_hydroxyl's": {"mean_change_from_the_perfect_film_of_the_12_within_4_Å_eV": 0.16, "greatest_eV": {"here": 0.56, "at_the_same_sites_in_the_perfect_film": 0.56}, "number_over_+0.8_eV": {"here": 0, "at_the_same_sites_in_the_perfect_film": 0}}, "rough_addition_to_the_shifts_beside_the_defect_if_it_were_alone,_with_no_background_or_free_carriers,_as_a_point_charge_in_the_film's_calculated_static_permittivity_eV": 0.19, "mean_seconds_for_one_hole_on_16_vCPUs,_with_the_last_two_starting_from_r²SCAN's_orbitals": {"the start in PBEsol": 147, "r²SCAN": 337, "LAK": 346, "HSE06": 1716}, "run_times": ["r²SCAN ground state, with core levels and field gradients, in VASP, 2 runs (156 to 157 atoms): 488 to 675 s each on 16 vCPUs (AMD EPYC, Intel Xeon).", "single points with a core hole in r²SCAN, then LAK, then HSE06, in VASP, 2 runs (157 atoms): 2,096 to 2,999 s each on 16 vCPUs (AMD EPYC, Intel Xeon).", "LAK ground state, with core levels and field gradients, in VASP (157 atoms): 768 s on 16 vCPUs (AMD EPYC).", "HSE06 ground state, with core levels and field gradients, in VASP (157 atoms): 2,534 s on 16 vCPUs (Intel Xeon)."]}